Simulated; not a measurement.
{"formula": "K4TcO4", "space_group": "C2/m", "property": "magnetic ordering temperature, exchange couplings and magnons", "method": {"name": "r²SCAN fit to collinear orders' energies, with a classical Monte Carlo", "program": "The DFT code and UppASD 6.0.2", "known_error": "On insulators in our tests, it came within a quarter of the measured ordering temperature for 8 of 17, and was mostly too high."}, "notes": ["These values belong to the calculated collinear order, which may well not be the real one, and another order would have others.", "The couplings are from the energies of collinear orders, with the relaxed crystal held. 20 runs were made, in cells of up to 36 atoms. The k-meshes have 30 to 64 points.", "The magnons are from linear spin-wave theory without anisotropy.", "The Curie–Weiss temperature is much rougher than an ordering temperature, and can have the wrong sign where couplings compete.", "A coupling's neighbours are the number of such pairs that an atom of its first site has, on average.", "With the same couplings, quantum spins S would have mean-field and Curie–Weiss temperatures (S + 1)/S times as large as these classical ones.", "The remaining notes are on the crystal's structure and ground state.", "r²SCAN can choose the wrong magnetic order, or give one to a crystal that really has none."], "caution": "The crystal's structure or ground state is in some doubt; see the notes after the results.", "structure": {"cell": {"a": 9.255, "b": 6.328, "c": 6.171, "beta": 106.8}, "sites": [["K", "4i", 0.1938, 0, 0.5796], ["K", "4i", 0.3781, 0, 0.1348], ["Tc", "2a", 0, 0, 0], ["O", "8j", 0.1064, 0.2133, 0.1955]], "relaxed_in": "r²SCAN", "starting_structure": "a calculated one from the Open Quantum Materials Database"}, "values": {"neel_temperature_K": 1.5, "mean_field_temperature_K": 2.5, "curie_weiss_temperature_K": -2.3, "model_keeps_the_order": true, "magnon_bandwidth_meV": 1.3, "fastest_magnon_speed_km_per_s": 1.1, "slowest_magnon_speed_km_per_s": 0.26, "mean_spins_with_what_they_induce_μB": {"Tc": 1.0}, "chief_couplings": [{"pair": "Tc–Tc", "distance_Å": 5.61, "neighbours": 4, "spins": "parallel", "J_meV": 0.01}, {"pair": "Tc–Tc", "distance_Å": 6.17, "neighbours": 2, "spins": "opposed", "J_meV": -0.22}, {"pair": "Tc–Tc", "distance_Å": 6.33, "neighbours": 2, "spins": "parallel", "J_meV": 0.0}, {"pair": "Tc–Tc", "distance_Å": 7.28, "neighbours": 4, "spins": "opposed", "J_meV": -0.05}, {"pair": "Tc–Tc", "distance_Å": 8.84, "neighbours": 4, "spins": "opposed", "J_meV": 0.0}, {"pair": "Tc–Tc", "distance_Å": 9.25, "neighbours": 2, "spins": "parallel", "J_meV": 0.0}, {"pair": "Tc–Tc", "distance_Å": 9.27, "neighbours": 4, "spins": "opposed", "J_meV": 0.0}]}, "ground_state": {"method": "r²SCAN", "program": "dft", "energy_above_hull_meV_per_atom": 31, "magnetic_order": "antiferromagnetic", "kind_of_order_is_decided_in_this_method": false}, "notes_on_the_results": {"notes": ["They are fitted to E = −Σ J e·e over pairs of unit vectors, so a positive J favours parallel spins. There are 7 couplings, out to 9.3 Å, which take in those of longer bonds. The fit misses the energies by 0.00 meV per spin, where those energies span 0.62 meV per spin.", "All of one atom's couplings add up to: Tc +0.64 meV. In such a sum each counts as positive where it favours this order. In the model, parallel spins lie 0.62 meV per spin above this order, with the structure held.", "In the model this order is stable against every small turn, so no spiral, canting or other order lies lower.", "The remaining notes are on the crystal's structure and ground state.", "The magnetic order is undecided, since the lowest states are too close to rank with confidence.", "The gap depends on the order: in r²SCAN and on the same k-points, another state, with a net moment of 1.0 μB per formula unit, has a gap that is 0.13 eV narrower.", "Without a U, the gap in r²SCAN of a compound with moments on an open d shell can be several times too narrow."]}, "run_times": {"this_property": ["r²SCAN single point, 20 runs (spin-polarised): from 8 s (18 atoms, 60 k-points) to 98 s (36 atoms, 36 k-points) on 16 vCPUs (Intel Xeon), summing to 7.2 min.", "UppASD, classical Heisenberg Monte Carlo temperature scan with the model's ground state and spin waves (2 spins and 22 couplings per cell, supercells of some thousands of spins): 16 s on 16 vCPUs (AMD EPYC).", "Together these used 2.0 vCPU-hours."]}}